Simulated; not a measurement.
{"formula": "TiTc", "space_group": "Pm-3m", "property": "shifts of the vibrations at Γ with pressure", "method": {"name": "harmonic modes at Γ, from force constants by perturbation theory in r²SCAN, in cells with 2% less and more volume, with the shape and atoms relaxed", "program": "The DFT code, with our own scripts for the modes and their slopes", "known_error": "In our only test on a metal, Sb, the slope was nearly twice the measured one, while in 14 insulators without moments, half of 62 measured slopes, all under 10 cm⁻¹ per GPa, were met within 0.4."}, "notes": ["A Grüneisen parameter is −d ln ν/d ln V, and a slope is that times the frequency over the bulk modulus, both at zero pressure and 0 K.", "In our tests on 20 non-magnetic metals in r²SCAN, 1.5 times the k-points along each axis changed the highest line's Grüneisen parameter by 3% or less in 18, and by 10 and 14% in the other two.", "In our tests, two codes' Grüneisen parameters differed by up to 0.15 for lines above 170 cm⁻¹, and mostly by up to 0.4 for those from 90 to 150, and none under 90 was compared.", "The k-points can move a metal's low modes far: in our tests a denser mesh raised one by half in one metal, and made a large imaginary one real in another."], "caution": "Some of these results are doubtful; see the notes after them.", "structure": {"cell": {"a": 3.09}, "sites": [["Ti", "1a", 0, 0, 0], ["Tc", "1b", 0.5, 0.5, 0.5]], "relaxed_in": "r²SCAN", "starting_structure": "a measured one from the Crystallography Open Database"}, "values": {"highest_mode_slope_cm-1_per_GPa": 2.1, "highest_mode_gruneisen_parameter": 1.64, "least_gruneisen_parameter_of_modes_from_50_cm-1": 1.64, "modes": [{"frequency_cm-1": 270, "symmetry": "T1u", "allowed_in": "infrared", "gruneisen_parameter": 1.64, "slope_cm-1_per_GPa": 2.1, "kinetic_energy_and_motion": "Ti 67%, Tc 33%"}], "bulk_modulus_GPa": 215}, "ground_state": {"method": "r²SCAN", "program": "dft", "energy_above_hull_meV_per_atom": 0, "magnetic_order": "none"}, "notes_on_the_results": {"notes": ["If it's really a metal, free electrons largely hide the infrared lines.", "A separate calculation of its harmonic spectrum, by frozen waves, found no imaginary mode at its own wavevectors."]}, "run_times": {"this_property": ["r²SCAN relaxation in a fixed cell, 3 runs (2 atoms, 6,750 k-points, 1 step): 15 to 17 s each on 4 vCPUs (Intel Xeon), summing to 48 s.", "r²SCAN DFPT Γ-point phonons with their ground state, 3 runs (2 atoms, 6,912 k-points): 20 to 35 s each on 16 vCPUs (Intel Xeon), summing to 85 s.", "Together these used 26 vCPU-minutes."]}}